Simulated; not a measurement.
{"formula": "ScGa3", "space_group": "Pm-3m", "property": "electric field gradients and quadrupole couplings", "method": {"name": "r²SCAN", "program": "dft", "known_error": "In our tests on 74 crystals, 83 quadrupole couplings of various elements lay typically 10% from the measured ones, and within 25% four times in five, though small ones can be far off."}, "notes": ["The gradients are for atoms at rest. Vzz is the tensor's principal value of largest size. A coupling is the size of eQVzz/h, for the isotope's tabulated quadrupole moment Q (Stone, IAEA, INDC(NDS)-0833, 2021)."], "values": {"sites": {"Sc": {"Vzz_1e21_V_per_m2": 0.0}, "Ga": {"Vzz_1e21_V_per_m2": 6.7, "asymmetry": 0.0, "Vzz_axis": "along ⟨100⟩", "isotope": "69Ga", "quadrupole_coupling_size_MHz": 27.7, "highest_NQR_line_MHz": 13.9}}}, "structure": {"cell": {"a": 4.073}, "sites": [["Sc", "1a", 0, 0, 0], ["Ga", "3c", 0, 0.5, 0.5]], "relaxed_in": "r²SCAN", "starting_structure": "a measured one from the Crystallography Open Database"}, "ground_state": {"method": "r²SCAN", "program": "dft", "energy_above_hull_meV_per_atom": 0, "magnetic_order": "none"}, "notes_on_the_results": {"notes": ["By Löwdin's projections, Ga's p orbital along the axis of Vzz holds 0.60 electrons, and the two across it 0.77 each on average. These counts move charge from anions to cations, so they compare only between sites with like neighbours, and to about 0.03 electron. So small an imbalance says little about the gradient."]}, "run_times": {"this_property": ["r²SCAN single point with electric field gradients, 2 runs (4 atoms): 6 s (5,488 k-points) and 14 s (16,384 k-points) on 4 vCPUs (AMD EPYC).", "r²SCAN single point (4 atoms, 3,456 k-points): 6 s on 4 vCPUs (AMD EPYC).", "Together these used 1.7 vCPU-minutes."]}}